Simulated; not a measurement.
{"step": "Si3H8* → SiH3SiH2SiH2* + H*", "covered_by": "Br*, 10 in the cell, or 7.4 a nm²", "face": "Mo₃Si(110)", "about": "Part of a network of reactions for the thermal atomic layer deposition of Mo3Si on itself. The slab was cut from the crystal at rev-vdW-DF2's lattice (a = 4.891 Å), and is 6.7 Å thick, with its lowest 44% of atoms held and Si outermost. In rev-vdW-DF2 it had the lowest surface energy of 15 endings of 5 low-index faces that aren't polar, each in its smallest cell, at chemical potentials midway between those of the film's equilibria with its two neighbouring solids. In rev-vdW-DF2's tests of this slab with Cl, CO and an adatom, a finer k-mesh than the energies' moved an energy of adsorption by up to 0.008 eV (0.5%), a wider cell (where the site was the same) by 0.005 eV (0.3%), and more held layers by 0.05 eV (3.1%), where the percentages are of those energies' mean size.", "method": "Plane-wave PAW DFT in our DFT code. rev-vdW-DF2 made the structures and vibrations, from starts that learned potentials proposed, and r²SCAN+rVV10, optB88-vdW and RPBE are single points on those structures. optB88-vdW is close kin to rev-vdW-DF2, so their agreement shows little. RPBE has no dispersion, so it binds large fragments too weakly, to the slab and to each other. A star marks what is adsorbed. Energies are electronic, with no zero-point energy unless they say so. PET-MAD ran with D3 dispersion. The slab is Mo48Si24, with its lowest 32 atoms held, in a cell of 1.35 nm² by 27.5 Å, with a dipole correction. Its k-mesh is 2×2 shifted for structures and 3×3 shifted for energies, which are extrapolated from a Gaussian smearing of 0.2 eV. Each energy had a search for lower electronic states. rev-vdW-DF2's also tested for a magnet, and the other methods have spin only where it found one. In a bond or a structure the slab's atoms are marked (s) and the layer's (l), and z is from the slab's highest atom under the layer alone. Atoms count as bonded within 1.22 times the sum of their covalent radii plus 0.1 Å, and hollows of different stacking aren't told apart. Wavenumbers are with the slab held still, so by the reduced mass the stretch of a bond to one of its atoms is too low, by up to about half where that atom is much the lighter. The layer is held still too, so the stretch of a heavy atom's bond to one of its light atoms can be several times too low. The layer's copies are spectators, and whatever the equation names is added to them. Every structure has that same count, which stay whole on the slab but are arranged anew, and its energy is taken against the layer alone, as its own search arranged it, which needn't be the lowest way. What is added can squeeze the spectators into the rest of a small cell, which can cost more than on a wide face at this coverage. Only a metal atom that is added, bare or in a complex, may bond to spectators, and not if one of its ligands is their like. Any other bond to one counts as another species, and so as another step. Whether such a layer would form, or last at a process's temperature, isn't tested here. Each reactant and product is at its lowest found, in a cell of its own with the whole layer. But Si3H8* was sought by landing the free molecule, so a lower form may lie behind a barrier. A path may pass through such a form, and the values still count from the given one.", "the_layer_alone_in_rev-vdW-DF2": {"copies_by_their_bonds": {"Br to 1 Mo and 1 Si": 6, "Br to 1 Mo": 2, "Br to 1 Si": 2}}, "search": "The learned potential PET-MAD began 18 scans and 40 guesses with the bonds half made, tried tops in 112 further arrangements of the spectators, and refined the lowest. DFT tried 1 of its lowest paths, and a lower one may exist. Moves between sites, of the spectators too, are taken to be faster than the step.", "known_errors": ["Against 15 barriers of small molecules on Ru, Rh, Ir and NiAl, derived from measurements (three are those of functionals that match molecular beams, one of them RPBE), the mean absolute error was 0.41 eV (46% of the mean size) in rev-vdW-DF2, 0.50 (55%) in r²SCAN+rVV10, 0.35 (39%) in optB88-vdW and 0.16 (18%) in RPBE. On average rev-vdW-DF2 put the 7 from the gas 0.56 eV (77%) too low, the 5 splittings on the surface 0.29 eV (31%) too low and the 3 recombinations 0.28 eV (22%) too high. In rev-vdW-DF2, 29 differences between them of over 0.2 eV (0.87 on average) were 58% off, and 86% had the right sign. So rev-vdW-DF2 missed our pass mark (0.2 eV and 25%, with differences under 50% off and 85% right in sign). RPBE met it. Trends between faces are barely tested. No measured case had a halogen, a precursor or a large ligand, or was on Mo or a silicide.", "That check is of clean faces. Among spectators only two values were checked, water's binding among O on Ru and CO's barrier to burning among O on Rh (with 0.44 of a layer, against the measured 0.5), and the mean absolute error was 0.18 eV (20% of the mean size) in rev-vdW-DF2, 0.33 (37%) in r²SCAN+rVV10, 0.18 (21%) in optB88-vdW and 0.27 (30%) in RPBE. These are too few for a pass.", "A lower arrangement may exist. A fragment that is no step's reactant has seldom had such a start.", "Of 161 random states and tops on covered faces, a search twice as long from another seed found one lower by over 0.1 eV for 29 (18%), by 1.12 eV at most, and only a higher one for 25. It found one for 1 of the 2 that had none.", "In 14 random cases with no spin in the narrower cells, VASP's r²SCAN+rVV10 gave the saddles' heights over their two ends within 0.008 eV of this program's on average (1.0% of their mean size), and 0.04 eV at worst."], "outcome": "On the lowest proposed path DFT couldn't converge this step's saddle, so the barrier is only an estimate, which may be too high or too low. The top is no stationary point: DFT relaxed it with its reacting coordinates held where PET-MAD's path was highest, and with springs on any other bond within the adsorbate that was about to part. ", "top_above_the_reactants_eV": {"clean": {"rev-vdW-DF2": 0.17, "r²SCAN+rVV10": 0.2, "optB88-vdW": 0.17, "RPBE": 0.17}}, "top_above_the_free_molecule_eV": {"clean": {"rev-vdW-DF2": -1.99, "r²SCAN+rVV10": -2.06, "optB88-vdW": -1.79, "RPBE": -0.78}}, "top_above_the_products_eV": {"clean": {"rev-vdW-DF2": 0.23, "r²SCAN+rVV10": 0.34, "optB88-vdW": 0.12, "RPBE": 0.22}}, "reaction_energy_eV": {"covered": {"rev-vdW-DF2": 0.23, "r²SCAN+rVV10": 0.24, "optB88-vdW": 0.43, "RPBE": 1.09, "range": "0.86 eV, 173% of their mean size (0.20 eV without RPBE)", "signs": "agree"}, "clean": {"rev-vdW-DF2": -0.06, "r²SCAN+rVV10": -0.14, "optB88-vdW": 0.04, "RPBE": -0.05}}, "entrance": {"about": "A rough estimate of what it costs to get through the layer. PET-MAD pressed the molecule through the layer onto the slab and lifted it off in several ways, and DFT relaxed only the highest point of the lowest one or two, with the height of its centre held and springs that keep its bonds from stretching far, which can raise it. A point whose layer then moved by over 0.8 Å is passed over, so the easiest way in may be lower. It lay 1.8 Å from the slab. That is no saddle, it includes any rearranging of the layer, and the factor has no entropy. The layer moved by up to 0.3 Å in that relaxation, so a point further in may lie higher.", "above_the_free_molecule_eV": {"rev-vdW-DF2": 0.67, "r²SCAN+rVV10": 0.79, "optB88-vdW": 0.71, "RPBE": 2.41, "range": "1.74 eV, 152% of their mean size (0.12 eV without RPBE)", "signs": "agree"}, "°C": [200, 300, 400], "log10_Boltzmann_factor": {"rev-vdW-DF2": [-7.2, -5.9, -5.0], "r²SCAN+rVV10": [-8.4, -6.9, -5.9], "optB88-vdW": [-7.6, -6.2, -5.3], "RPBE": [-25.6, -21.2, -18.0], "range": [18.4, 15.3, 13.0], "range_without_RPBE": [1.2, 1.0, 0.9]}}, "in_rev-vdW-DF2": {"apart": {"Si3H8*": "it lies clear of the slab", "H*": "H to 2 Mo", "SiH3SiH2SiH2*": "Si to 1 Mo and 1 Si; H to 1 Mo"}, "at_the_top": {"bonds_to_the_slab_Å": {"Si1–Si(s)": [2.53], "Si1–Mo(s)": [2.63, 2.67], "H2–Mo(s)": [1.73], "H3–Mo(s)": [1.82]}, "own_bonds_Å": {"Si1–H3": 1.67, "Si1–H4": 1.5, "Si1–Si5": 2.36, "Si5–H6": 1.5, "Si5–H7": 1.49, "Si5–Si8": 2.35, "Si8–H9": 1.49, "Si8–H10": 1.49, "Si8–H11": 1.49}, "bader_charge_e": -0.28, "bader_charges_e": {"Si1": 0.94, "Si5": 1.3, "Si8": 2.02}, "work_function_eV": {"the_layer_alone": 5.41, "with_it": 5.22}, "wavenumbers_cm-1": "228i 58 62 87 110 148 150 203 252 352 390 434 462 472 502 611 618 642 653 750 835 886 909 913 1305 1526 1767 2069 2107 2146 2162 2178 2190", "to_the_nearest_spectators_Å": ["H2–Br(l) 2.65", "H7–Br(l) 2.67", "H3–Br(l) 2.74"], "structure_Å": "Si1 0.00 0.00 1.51; H2 2.21 -0.42 0.93; H3 -1.60 0.22 1.09; H4 -0.14 1.09 2.53; Si5 0.14 -1.73 3.11; H6 1.38 -1.29 3.85; H7 0.34 -3.12 2.62; Si8 -1.71 -1.51 4.54; H9 -1.80 -0.09 5.00; H10 -2.98 -1.91 3.86; H11 -1.50 -2.40 5.73; Mo(s) -1.43 0.21 -0.73; Mo(s) 1.69 0.46 -0.46; Si(s) 0.16 -1.80 -0.27; Br(l) 4.42 0.02 2.34; Br(l) 0.35 -5.77 2.27; Br(l) -3.95 0.99 2.28"}}, "notes": ["Si3H8* is bound differently on the clean face (Si to 1 Mo; H to 1 Mo (×3); Si to 2 Mo and 2 Si), so the two faces' values are of unlike states.", "In RPBE the reactant lies above the free molecule at this structure, so barriers and rates from that state mean little there."], "doubts": ["Some of these results are doubtful; see the notes after them."], "notes_on_the_results": {"doubts": ["On PET-MAD 7 of 56 starts of Si3H8* broke up, so it may split where it reaches the slab, as most of those starts put it in a ready hole in the layer. Its state is only the lowest that stayed whole.", "On PET-MAD 9 of 48 starts of Si3H8* on the clean face broke up, so it may split as it lands. Its state is only the lowest that stayed whole."]}, "run_times": ["a search for a fragment's layers with the learned potential PET-MAD (92 atoms): 2,892 s on 16 vCPUs (AMD EPYC).", "anneals by molecular dynamics, and relaxations with a learned potential, and not DFT (82 atoms): 86 s on one shared H100.", "relaxations with a learned potential, and not DFT (82 atoms): 2 s on one shared H100.", "rev-vdW-DF2 relaxation of a slab in our DFT code, 5 runs (82 atoms): 75 to 141 s each on 16 vCPUs (AMD EPYC).", "rev-vdW-DF2 single point on a slab in our DFT code, with a search for lower electronic states, 4 runs (82 to 93 atoms): 53 to 367 s each on 16 vCPUs (AMD EPYC, Intel Xeon).", "a search for a fragment's poses with the learned potential PET-MAD (83 atoms): 602 s on 16 vCPUs (AMD EPYC).", "a search for a step's saddles with the learned potential PET-MAD, 2 runs (83 to 93 atoms): 539 to 1,750 s each on 16 vCPUs (AMD EPYC).", "a search for a fragment's poses among spectators with the learned potential PET-MAD (93 atoms): 1,119 s on 16 vCPUs (AMD EPYC).", "rev-vdW-DF2 search for a saddle and its ends in our DFT code, with the learned potential PET-MAD choosing the steps (93 atoms): 721 s on 16 vCPUs (AMD EPYC).", "r²SCAN+rVV10 single point on a slab in our DFT code, with a search for lower electronic states, 2 runs (82 to 93 atoms): 157 to 182 s each on 16 vCPUs (AMD EPYC).", "optB88-vdW single point on a slab in our DFT code, with a search for lower electronic states, 2 runs (82 to 93 atoms): 57 to 193 s each on 16 vCPUs (AMD EPYC, Intel Xeon).", "RPBE single point on a slab in our DFT code, with a search for lower electronic states, 2 runs (82 to 93 atoms): 39 to 52 s each on 16 vCPUs (AMD EPYC).", "rev-vdW-DF2 force constants of an adsorbate by finite differences in our DFT code, 2 runs (93 atoms): 1,310 to 1,510 s each on 16 vCPUs (Intel Xeon)."]}